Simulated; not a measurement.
{"material": "amorphous SiO₂/largely crystalline HfO₂ with an oxide layer of 75% Tc and 25% Ba", "family": "dipole layers between amorphous silica and largely crystalline hafnia", "design": {"dopant": "Tc", "codopant": "Ba", "share": 25}, "added_cations_1e14_per_cm2": {"Ba": 1.81, "Tc": 5.44}, "method": "Learned potentials made this structure. NEP89 quenched the two films, and PET-MAD relaxed them, and then, with every mass set to 25 u, melted the middle of the stack at 5000 K, held it at 3200 K for 4.5 ps, cooled it to 1400 K in 9 ps and then to 100 K, and relaxed it. r²SCAN at 500 eV (PAW, Γ point, dipole correction) then relaxed it for up to 12 steps, towards 0.12 eV/Å. Atoms tagged 0 stayed where the potentials put them, and those tagged 2 moved as one body. The undoped stacks' and crystalline oxides' values were calculated beforehand in the DFT code, with the same PAW files. A threshold shift is the vacuum step of a blank, which is the same stack with a layer of HfO₂, less this stack's. In trials with Tc alone, no chain of bonds joined the silica to the hafnia in 8 of 11 cells. The shift of such a cell is that of two separate faces with the oxide between them, and not of a bonded gate stack.", "check_against_measurements": "This method missed its check: for six elements, differences between mean shifts were 0.32 V off, where 0.25 was allowed and predicting no change gives 0.44. That supports a large change's direction, and not its size. The other quantities are unchecked. No measured shift was compared for Ba. No measured shift was compared for Tc.", "limits": "There is no silicon channel, gate metal or fixed charge, and the layer was put at the interface by hand. The potentials have no explicit long-range electrostatics. PET-MAD's energies favour large dipoles more than r²SCAN's do, so it probably exaggerates differences between layers. The slab's free faces can set its gap. The melt's height is fixed by an assumed volume for each oxide, which the added thickness mostly repeats.", "note": "This is one small glass. Its step scatters from glass to glass by 0.6 to 1.2 V, depending on the layer, so only the mean of many is a prediction. A state's shares are as the DFT code divides it among the atoms, and another division would give other shares.", "zero_of_the_shifts": "The blank only adds HfO₂ to HfO₂, which should shift nothing, yet its vacuum step lies 0.26 ± 0.05 V from that of the stack with no layer, for an unknown cause. So the zero of these shifts is unsure by about that much, and those from the blank were mostly more negative than the measured ones.", "r2SCAN": {"vacuum_step_hafnia_less_silica_eV": -1.323, "slab_gap_eV": 1.088, "highest_filled_state_shares": {"Si": 0.04, "O": 0.94, "Hf": 0.0, "Tc": 0.0, "Ba": 0.02}, "lowest_empty_state_shares": {"Si": 0.0, "O": 0.49, "Hf": 0.03, "Tc": 0.49, "Ba": 0.0}, "threshold_shift_V": -0.652, "largest_force_left_eV_per_angstrom": 0.113, "dopants": {"Ba": {"effective_coordination_number": 4.35, "oxygen_bond_angstrom": 2.693, "share_of_its_oxygens_on_Si": 0.75, "share_of_its_oxygens_on_Hf": 0.12}, "Tc": {"effective_coordination_number": 4.07, "oxygen_bond_angstrom": 1.735, "share_of_its_oxygens_on_Si": 0.04, "share_of_its_oxygens_on_Hf": 0.58}}, "Si_O_Si_bridges": 44, "oxygens_on_one_Si": 8, "O_O_bonds": 0}, "structure_from_the_learned_potentials": {"cell_angstrom": [10.5, 10.5, 32.0], "elements": "Si Si O O O Si O Si Si O O Si O O Si O O O O O O Si O O Si Si Si Si O O O Si O O O O Si O Si O O O O O Si O O O Si O O Si O Si O O Si O O O Si O Si O O O O O Si O Si O O O O Hf O Hf O Hf O O Hf O Hf Hf O O Hf O O O Hf O Hf O Hf O O O Hf O Hf O Hf Hf O Hf O O O O O O O O O O O O Hf O O O O Hf Hf O O Hf O O O Hf Hf Hf O Hf O O Hf O O O O O Tc O O O O O O Ba Tc Ba Tc O Tc O O O O Tc O O O O O O O O Tc O O", "tags": "0110110001000111101101101011110110011101111111001001001110100000110001002121111122221222211212122111112211122121112121212212121212222122211122111111111111111111111111111111111", "positions_angstrom": [[5.265, 9.789, 6.395], [7.599, 5.719, 9.474], [6.74, 4.117, 18.542], [4.364, 3.748, 6.8], [8.795, 5.361, 10.59], [2.147, 5.256, 12.478], [2.082, 4.79, 7.45], [4.171, 7.804, 8.408], [0.012, 1.104, 7.122], [3.052, 9.408, 12.132], [4.382, 6.175, 8.128], [0.307, 8.926, 6.13], [2.952, 1.602, 7.605], [0.051, 4.76, 16.01], [10.393, 8.028, 10.875], [1.579, 5.24, 14.012], [5.997, 5.383, 12.749], [5.263, 8.869, 7.772], [0.909, 4.72, 11.518], [8.794, 6.438, 14.57], [6.665, 4.502, 8.92], [3.562, 7.971, 11.559], [1.801, 2.933, 9.328], [0.81, 10.486, 6.233], [10.05, 9.475, 15.252], [8.231, 9.89, 6.367], [8.832, 7.597, 13.449], [6.263, 6.783, 11.969], [0.934, 2.693, 14.455], [9.262, 1.661, 13.458], [0.596, 0.721, 8.62], [5.074, 4.015, 12.438], [0.591, 0.046, 14.65], [3.448, 6.298, 5.759], [4.139, 8.991, 5.469], [7.444, 7.641, 12.646], [1.922, 10.374, 11.471], [7.317, 2.282, 10.517], [2.056, 1.378, 8.938], [3.475, 4.347, 12.623], [9.108, 8.42, 9.966], [10.024, 7.469, 12.352], [6.574, 6.634, 10.382], [5.731, 2.876, 13.346], [10.415, 5.272, 10.33], [1.254, 1.018, 12.392], [1.498, 8.148, 5.339], [10.365, 4.466, 8.926], [1.235, 4.115, 15.124], [6.758, 9.815, 5.708], [2.825, 8.132, 7.55], [6.226, 3.172, 9.806], [8.307, 6.558, 8.22], [2.994, 7.885, 5.942], [3.827, 8.045, 9.96], [2.659, 0.563, 10.187], [0.317, 1.365, 13.709], [8.932, 0.849, 6.759], [0.797, 9.335, 10.957], [9.318, 9.075, 5.441], [3.603, 5.219, 7.02], [0.397, 2.699, 7.011], [4.455, 2.186, 7.406], [5.073, 0.924, 6.569], [5.143, 3.776, 10.859], [0.514, 6.771, 10.058], [5.297, 2.321, 8.805], [10.45, 8.149, 7.548], [1.056, 3.74, 8.12], [5.006, 7.759, 12.219], [9.045, 8.014, 8.378], [8.076, 9.159, 7.8], [2.112, 5.645, 26.601], [5.956, 2.663, 20.665], [9.107, 5.644, 26.598], [3.805, 10.422, 22.396], [3.741, 5.336, 21.206], [4.016, 6.689, 22.53], [7.589, 0.627, 18.582], [4.464, 9.064, 19.594], [9.1, 2.835, 26.657], [2.106, 0.394, 26.607], [0.358, 1.686, 26.235], [0.362, 0.432, 24.652], [9.662, 6.483, 16.429], [9.114, 9.524, 25.138], [9.112, 0.396, 26.609], [0.357, 3.159, 24.849], [3.859, 6.934, 26.233], [9.442, 7.593, 18.141], [7.994, 8.448, 20.121], [5.609, 8.084, 26.66], [7.396, 5.478, 22.409], [5.605, 0.394, 26.594], [8.66, 9.537, 18.21], [7.367, 0.427, 24.651], [2.11, 4.272, 25.13], [1.833, 4.077, 22.861], [0.981, 0.682, 20.734], [3.684, 1.878, 22.273], [7.388, 8.853, 22.081], [9.108, 4.362, 22.942], [9.104, 4.27, 25.132], [7.345, 5.681, 24.651], [9.313, 6.887, 20.105], [4.458, 3.483, 21.517], [5.958, 10.011, 20.609], [5.602, 4.274, 25.134], [2.112, 2.836, 26.658], [5.634, 9.687, 23.055], [2.109, 8.086, 26.659], [1.907, 9.875, 22.966], [9.368, 9.227, 23.1], [6.118, 7.122, 22.325], [7.364, 8.405, 24.848], [8.465, 0.321, 21.596], [5.604, 5.642, 26.612], [2.497, 8.96, 18.726], [3.847, 0.425, 24.646], [6.363, 0.644, 15.476], [5.61, 9.516, 25.13], [5.602, 2.834, 26.658], [8.646, 7.093, 22.331], [3.86, 8.401, 24.841], [7.093, 8.582, 17.07], [3.854, 1.685, 26.227], [7.156, 1.144, 20.38], [3.856, 3.149, 24.833], [4.798, 5.193, 17.17], [7.358, 6.934, 26.235], [0.362, 8.405, 24.838], [0.364, 5.682, 24.646], [7.352, 3.154, 24.839], [10.5, 0.297, 22.428], [0.362, 6.938, 26.229], [2.111, 9.522, 25.132], [3.863, 5.678, 24.649], [0.275, 7.431, 22.775], [0.118, 5.682, 21.49], [10.29, 2.274, 22.516], [7.355, 1.688, 26.229], [9.114, 8.084, 26.661], [2.15, 7.056, 23.049], [8.952, 9.096, 14.075], [3.896, 8.366, 21.369], [5.206, 7.324, 15.643], [8.386, 3.881, 18.748], [0.174, 8.034, 15.716], [3.622, 0.413, 15.402], [9.573, 5.226, 18.573], [3.557, 3.525, 19.083], [5.63, 4.406, 22.916], [0.05, 9.997, 18.791], [7.738, 3.451, 14.792], [0.344, 3.911, 21.993], [7.175, 0.659, 12.286], [4.921, 0.78, 16.397], [7.928, 5.373, 20.497], [6.139, 7.143, 17.015], [4.788, 2.404, 16.905], [4.893, 10.167, 17.792], [2.47, 3.806, 16.21], [5.262, 7.366, 18.544], [3.334, 4.478, 17.677], [3.351, 0.134, 20.298], [0.208, 8.14, 20.961], [2.346, 5.744, 18.146], [8.669, 2.754, 20.04], [7.458, 5.977, 16.802], [8.766, 3.028, 17.317], [2.046, 1.162, 18.087], [2.565, 6.761, 11.996], [1.694, 10.482, 19.213], [9.238, 10.148, 16.452], [0.775, 3.461, 20.443]]}, "structure_after_r2SCAN": {"cell_angstrom": [10.5, 10.5, 32.0], "elements": "Si Si O O O Si O Si Si O O Si O O Si O O O O O O Si O O Si Si Si Si O O O Si O O O O Si O Si O O O O O Si O O O Si O O Si O Si O O Si O O O Si O Si O O O O O Si O Si O O O O Hf O Hf O Hf O O Hf O Hf Hf O O Hf O O O Hf O Hf O Hf O O O Hf O Hf O Hf Hf O Hf O O O O O O O O O O O O Hf O O O O Hf Hf O O Hf O O O Hf Hf Hf O Hf O O Hf O O O O O Tc O O O O O O Ba Tc Ba Tc O Tc O O O O Tc O O O O O O O O Tc O O", "tags": "0110110001000111101101101011110110011101111111001001001110100000110001002121111122221222211212122111112211122121112121212212121212222122211122111111111111111111111111111111111", "positions_angstrom": [[5.265, 9.789, 6.395], [7.594, 5.723, 9.457], [6.284, 4.728, 18.579], [4.364, 3.748, 6.8], [8.788, 5.378, 10.587], [2.131, 5.362, 12.439], [2.082, 4.79, 7.45], [4.171, 7.804, 8.408], [0.012, 1.104, 7.122], [3.069, 9.467, 12.138], [4.382, 6.175, 8.128], [0.307, 8.926, 6.13], [2.952, 1.602, 7.605], [0.043, 5.038, 15.972], [10.423, 8.052, 10.854], [1.539, 5.438, 13.948], [6.038, 5.427, 12.657], [5.263, 8.869, 7.772], [0.906, 4.767, 11.499], [8.732, 6.631, 14.556], [6.665, 4.502, 8.92], [3.565, 8.038, 11.539], [1.796, 2.931, 9.329], [0.81, 10.486, 6.233], [9.978, 9.691, 15.106], [8.231, 9.89, 6.367], [8.838, 7.712, 13.359], [6.267, 6.846, 11.898], [0.813, 2.926, 14.376], [9.289, 1.78, 13.25], [0.596, 0.721, 8.62], [5.034, 4.089, 12.386], [0.569, 0.265, 14.614], [3.448, 6.298, 5.759], [4.139, 8.991, 5.469], [7.453, 7.707, 12.553], [1.936, 10.432, 11.476], [7.237, 2.385, 10.629], [2.056, 1.378, 8.938], [3.462, 4.473, 12.639], [9.133, 8.437, 9.957], [10.043, 7.438, 12.313], [6.567, 6.682, 10.316], [5.7, 2.966, 13.289], [10.413, 5.303, 10.304], [1.332, 1.136, 12.365], [1.498, 8.148, 5.339], [10.365, 4.466, 8.926], [1.16, 4.335, 15.062], [6.758, 9.815, 5.708], [2.825, 8.132, 7.55], [6.168, 3.211, 9.823], [8.307, 6.558, 8.22], [2.994, 7.885, 5.942], [3.831, 8.104, 9.946], [2.679, 0.565, 10.173], [0.325, 1.54, 13.613], [8.932, 0.849, 6.759], [0.79, 9.382, 11.016], [9.318, 9.075, 5.441], [3.603, 5.219, 7.02], [0.397, 2.699, 7.011], [4.455, 2.186, 7.406], [5.073, 0.924, 6.569], [5.034, 3.861, 10.8], [0.523, 6.795, 10.015], [5.297, 2.321, 8.805], [10.45, 8.149, 7.548], [1.056, 3.74, 8.12], [5.003, 7.791, 12.198], [9.045, 8.014, 8.378], [8.076, 9.159, 7.8], [1.829, 6.26, 26.307], [5.827, 3.208, 20.62], [8.825, 6.259, 26.304], [3.526, 11.014, 22.13], [3.483, 5.907, 20.87], [3.769, 7.212, 22.23], [7.347, 1.197, 18.236], [4.182, 9.632, 19.346], [8.818, 3.45, 26.363], [1.824, 1.009, 26.313], [0.076, 2.301, 25.941], [0.08, 1.047, 24.358], [9.59, 6.765, 16.408], [8.831, 10.138, 24.844], [8.83, 1.01, 26.315], [0.075, 3.774, 24.555], [3.577, 7.549, 25.94], [9.247, 8.157, 17.911], [7.763, 9.014, 19.834], [5.326, 8.699, 26.367], [7.122, 6.082, 22.135], [5.322, 1.009, 26.3], [8.412, 10.074, 17.971], [7.084, 1.042, 24.357], [1.828, 4.887, 24.836], [1.582, 4.664, 22.586], [0.755, 1.331, 20.452], [3.395, 2.47, 21.976], [7.112, 9.431, 21.793], [8.823, 4.955, 22.647], [8.822, 4.884, 24.838], [7.063, 6.296, 24.357], [9.113, 7.473, 19.859], [4.208, 4.043, 21.205], [5.729, 10.547, 20.286], [5.32, 4.889, 24.84], [1.829, 3.451, 26.364], [5.372, 10.304, 22.755], [1.827, 8.701, 26.365], [1.618, 10.445, 22.675], [9.072, 9.851, 22.812], [5.868, 7.732, 22.015], [7.081, 9.02, 24.555], [8.275, 0.919, 21.215], [5.322, 6.257, 26.318], [2.221, 9.585, 18.456], [3.565, 1.04, 24.352], [6.188, 0.894, 15.205], [5.328, 10.131, 24.836], [5.319, 3.449, 26.364], [8.391, 7.682, 22.042], [3.578, 9.016, 24.547], [6.767, 9.154, 16.877], [3.572, 2.3, 25.933], [6.92, 1.694, 20.06], [3.574, 3.764, 24.539], [4.616, 5.657, 16.922], [7.076, 7.549, 25.941], [0.08, 9.02, 24.545], [0.081, 6.297, 24.352], [7.069, 3.769, 24.545], [10.234, 0.895, 22.132], [0.08, 7.553, 25.935], [1.828, 10.137, 24.838], [3.581, 6.293, 24.356], [0.044, 8.048, 22.516], [-0.101, 6.3, 21.259], [10.034, 2.869, 22.255], [7.072, 2.303, 25.936], [8.832, 8.699, 26.367], [1.906, 7.621, 22.749], [8.995, 9.254, 13.844], [3.65, 8.937, 21.11], [5.069, 7.731, 15.381], [7.951, 4.585, 18.526], [0.104, 8.286, 15.642], [3.458, 1.164, 15.158], [9.382, 5.785, 18.396], [3.558, 3.932, 18.936], [5.306, 5.096, 22.63], [-0.193, 10.7, 18.43], [7.948, 3.847, 14.22], [0.076, 4.513, 21.731], [7.092, 0.685, 12.366], [4.813, 1.31, 16.132], [7.691, 5.966, 20.206], [5.895, 7.682, 16.834], [4.919, 2.919, 16.7], [4.62, 10.702, 17.506], [2.447, 4.018, 16.093], [4.894, 7.877, 18.281], [3.252, 4.833, 17.499], [3.119, 0.725, 20.036], [-0.024, 8.783, 20.699], [2.157, 6.017, 17.929], [8.38, 3.324, 19.622], [7.242, 6.558, 16.822], [8.19, 3.929, 16.958], [1.876, 1.812, 17.878], [2.54, 6.85, 11.93], [1.434, 11.106, 18.944], [8.991, 10.406, 16.14], [0.474, 4.068, 20.176]]}, "run_times": ["melt and quench of 2 cells with the learned potential PET-MAD, 64 runs (175 atoms): 2,248 to 10,662 s each on 4 vCPUs (AMD EPYC, Intel Xeon).", "r²SCAN relaxation, 127 runs (175 atoms): 218 to 2,602 s each on 16 vCPUs (AMD EPYC, Intel Xeon).", "HSE06 single point, 2 runs (175 atoms): 895 to 1,028 s each on 16 vCPUs (AMD EPYC)."]}